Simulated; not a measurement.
{"formula": "Tl2BaRuF8", "space_group": "P2/m", "property": "band gap", "method": {"name": "HSE06, without phonons or spin–orbit coupling", "program": "our DFT code", "known_error": "In our one test on a magnet of a 4d or 5d metal HSE06's gap was about 2 eV wider than the measured one, and in 44 magnetic insulators of 3d metals it missed by 0.7 eV on average."}, "notes": ["Whether the gap is direct is judged in the zone of the magnetic cell, which is twice as large as the crystal's primitive cell and folds its bands.", "Excitations within a partly filled d shell can absorb light far below this gap.", "Spin–orbit coupling, which is left out, may change this gap.", "The remaining notes are on the crystal's structure and ground state.", "The magnetic orders were compared without spin–orbit coupling, which is strong on Ru, and can change which is lowest.", "r²SCAN can choose the wrong magnetic order, or give one to a crystal that really has none."], "structure": {"cell": {"a": 4.514, "b": 7.799, "c": 6.36, "beta": 95.07}, "sites": [["Tl", "2i", 0, 0.2608, 0], ["Ba", "1g", 0.5, 0, 0.5], ["Ru", "1h", 0.5, 0.5, 0.5], ["F", "2m", -0.0066, 0, 0.2602], ["F", "2n", 0.1365, 0.5, 0.3339], ["F", "4o", 0.3997, 0.3107, 0.6857]], "relaxed_in": "r²SCAN", "starting_structure": "a calculated one from the Alexandria database"}, "values": {"band_gap_eV": 2.64, "gap_type": "indirect, but nearly direct", "least_direct_gap_eV": 2.65, "band_gap_with_spin_orbit_eV": null}, "ground_state": {"method": "r²SCAN", "program": "our DFT code", "energy_above_hull_meV_per_atom": 68, "band_gap_eV": 0.87, "band_gap_with_spin_orbit_eV": 0.86, "magnetic_order": "antiferromagnetic"}, "repeats": [{"of": "relaxation and ground state", "report": ["Where the record gives no value, any figure that this repeat has for it isn't a value either.", "VASP relaxed Tl₂BaRuF₈ again in r²SCAN, from our DFT code's structure but with its own starting spins, with VASP's own PAW files and energies of the elements. Our DFT code's values are in brackets.", "It has space group P2/m, with a = 4.513 Å (4.514 Å), b = 7.799 Å (7.799 Å), c = 6.359 Å (6.360 Å), β = 95.17° (95.07°), and no atom shifted by more than 0.004 Å within the cell.", "Formation energy: −2.541 eV per atom (−2.530).", "Volume: 18.57 Å³ per atom (18.58).", "Gap in HSE06: 2.50 eV (2.64).", "Gap in r²SCAN: 0.76 eV (0.87).", "Net moment: 2.00 μB per formula unit (0.00).", "Largest site moment: 1.14 μB (1.13).", "Magnetism: undecided, since the lowest states are too close to rank with confidence. One has opposed spins and no net moment, and the results here are for another, which is ferromagnetic, with a net moment of 2.00 μB per formula unit (μ₀M = 0.105 T). The moments within atomic spheres, whose radii are about 0.4 of each atom's shortest bond and so grow with it, are Ru 1.14, F2 0.12 μB.", "No state is clearly lower than this one, of those found from nine collinear starts. On the structure relaxed from parallel spins, rougher runs with fewer k-points give the states these energies in meV per Ru, by the share of Ru–Ru pairs that are opposed: all at 4.51 Å, none at 6.36 Å and none at 7.80 Å, −16.5; none at 4.51 Å, all at 6.36 Å and none at 7.80 Å, −14.8; all at 4.51 Å, none at 6.36 Å and all at 7.80 Å, −3.8; none at 4.51 Å, none at 6.36 Å and all at 7.80 Å, −3.6; parallel, 0. With each relaxed and with the full k-points, the best other state lies 3.5 meV per Ru lower. That is within these runs' error, and here parallel spins are shown. The gap depends on the order: in r²SCAN and on the same k-points, the other state, with opposed spins and no net moment, has a gap that is 0.14 eV wider. The list leaves out further states, from +1.3 up.", "The rougher runs and the final ones disagree by far more than their k-points explain, so they probably reached different fillings of the orbitals. So the differences from parallel spins in the list aren't couplings of the spins and aren't counted as such, and the order is in doubt."], "run_times": {"this_calculation": ["The learned potential PET-OMat, finite-difference Hessian to precondition DFT's relaxation, 6 runs: from 11 s to 15 s (both of those: 12 atoms) on 4 vCPUs, summing to 77 s."]}}], "notes_on_the_results": {"notes": ["HSE06 with spin–orbit coupling isn't set up here for magnets. The change that the coupling makes in r²SCAN would leave a gap of 2.63 eV, but what it does to this partly filled shell there needn't hold in HSE06."]}, "run_times": {"this_property": ["Our DFT code, HSE06 single point with band energies (24 atoms, 20 k-points, bands at 6 k-points, spin-polarised): 79 s on 16 vCPUs (Intel Xeon)."]}}